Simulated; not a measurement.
{"material": "amorphous Lu₂Zr₂O₇ on SiGe", "family": "amorphous insulators on silicon, germanium and other cubic channels", "design": {"channel": "SiGe", "host": "Lu", "guest": "Zr", "share": 0.5, "nitrogen": 0}, "what": "one periodic stack of amorphous Lu₂Zr₂O₇ and SiGe(001), with two interfaces", "formula": "Lu20Zr20Ge44O86Si44", "method": "A stack is periodic, with two abrupt interfaces on SiGe(001), and has no native oxide, interlayer, hydrogen or fixed charge. The insulator has just enough extra anions to take the electrons of the faces' cut bonds. The channel is an unstrained, ordered cell of eight atoms, and not a random alloy. The insulator was melted and quenched between the faces by the learned potential PET-MAD, with every mass set to 25 u, under restraints that keep the channel whole, its back bonds free of anions, the anions apart and the film unpolarised. Then r²SCAN relaxed it for up to about eight steps at one k-point, with the channel's inner planes held, and lined up the two sides by the potentials at their atoms. The insulator's edges are medians over 6 cells of the glass alone, which PET-MAD quenched and r²SCAN relaxed. They are from PBE0 with 1/ε∞ of exact exchange, in one snapshot of PET-MAD's zero-point and 300 K vibrations. The channel's edges are HSE06's at r²SCAN's lattice, with the valence edge raised as spin–orbit coupling raises r²SCAN's. The code is our DFT code, but for the channel's lattice and spin–orbit shift and the glass's ε∞, which are VASP's.", "check_against_measurements": {"summary": "This method failed its check, against internal photoemission from one group on 12 channels and photoemission from seven groups on silicon. Between channels, a change in the insulator's conduction edge over the channel's valence edge was 0.68 eV off (root mean square), where 0.5 was allowed and predicting no change gives 0.70. A change of insulator was 0.69 eV off for electrons, against 0.64, and 0.87 for holes, against 0.92. Without silica, both were about twice as far off as predicting no change. Against internal photoemission, the conduction edges of insulators other than silica lay 0.5 eV too low on silicon, on average, and 0.5 eV too high on germanium. Barriers for holes were 0.7 eV too high on average, and Al₂O₃'s and HfO₂'s on silicon 0.9 to 2.3 eV too high. Nine of the alloy channels weren't compared, SiGe among them. The channel's gap, which the barrier for electrons subtracts, is unchecked, as are the density, the permittivity and the bonds.", "properties": {}}, "caveats": ["The potential feels no long-range field, and it sets where the ions near the interface end up, and so the interface's dipole. Melting eight pairs again in r²SCAN moved their mean barriers by up to 0.7 eV, and the standard errors leave that out.", "A stack has a gap if r²SCAN gives it over 0.3 eV at its one k-point. The others are averaged in, and the mean is unsound if they are the majority.", "By our own rule, a cell is partly crystallised if its cations' strongest Bragg peak is over half a perfect crystal's. Glassy ones have 0.15 to 0.4 of it, and some lie between.", "The hybrid's gaps of these glasses can miss those of real films by about 2 eV either way. Silica's is 9.9 eV against a measured 8.9 (Afanas'ev and Stesmans, 2000)."], "this_stack": {"electron_barrier_ev": 2.086, "hole_barrier_ev": 2.881, "r2scan_gap_at_one_k_point_ev": 1.148}, "mean_of_all_stacks": {"electron_barrier_ev": 2.185, "hole_barrier_ev": 2.782, "percent_with_a_gap": 100.0}, "partly_crystallised": false, "strongest_bragg_peak_of_the_cations": 0.341, "mean_atom_of_the_channel_faces": {"bonds_to_insulator_anions": 2.0, "bonds_to_insulator_cations": 0.0, "bonds_along_the_face": 0.0, "share_with_under_four_bonds": 0.0}, "largest_force_left_ev_angstrom": 0.415, "quench_ps": 14.4, "structure_from_learned_potential": {"lattice_angstrom": [[11.106, 0.0, 0.0], [0.0, 11.106, 0.0], [0.0, 0.0, 29.534]], "sites_fractional": [["Si", 0.0157, 0.0202, 0.4662], ["Ge", 0.2307, 0.2298, 0.4672], ["Si", 0.0233, 0.5125, 0.4755], ["Ge", 0.2228, 0.7374, 0.4757], ["Si", 0.5127, 0.0007, 0.4695], ["Ge", 0.7221, 0.2078, 0.4637], ["Si", 0.5113, 0.5082, 0.4675], ["Ge", 0.7308, 0.7305, 0.4757], ["Si", 0.1158, 0.3749, 0.4237], ["Ge", 0.3777, 0.1152, 0.4233], ["Si", 0.1176, 0.8729, 0.4235], ["Ge", 0.371, 0.6256, 0.4257], ["Si", 0.6131, 0.365, 0.4229], ["Ge", 0.8779, 0.118, 0.4177], ["Si", 0.62, 0.867, 0.4235], ["Ge", 0.8834, 0.621, 0.4284], ["Si", 0.0006, 0.2516, 0.375], ["Ge", 0.246, 0.9952, 0.3764], ["Si", 0.9982, 0.7469, 0.3773], ["Ge", 0.245, 0.4982, 0.3773], ["Si", 0.4956, 0.2441, 0.3756], ["Ge", 0.7433, 0.9917, 0.3751], ["Si", 0.4984, 0.746, 0.3767], ["Ge", 0.7476, 0.4979, 0.3793], ["Si", 0.1223, 0.125, 0.329], ["Ge", 0.3778, 0.375, 0.329], ["Si", 0.1223, 0.625, 0.329], ["Ge", 0.3778, 0.875, 0.329], ["Si", 0.6223, 0.125, 0.329], ["Ge", 0.8778, 0.375, 0.329], ["Si", 0.6223, 0.625, 0.329], ["Ge", 0.8778, 0.875, 0.329], ["Si", 0.0027, 0.0, 0.282], ["Ge", 0.2472, 0.25, 0.282], ["Si", 0.0027, 0.5, 0.282], ["Ge", 0.2472, 0.75, 0.282], ["Si", 0.5027, 0.0, 0.282], ["Ge", 0.7472, 0.25, 0.282], ["Si", 0.5027, 0.5, 0.282], ["Ge", 0.7472, 0.75, 0.282], ["Si", 0.1223, 0.375, 0.235], ["Ge", 0.3778, 0.125, 0.235], ["Si", 0.1223, 0.875, 0.235], ["Ge", 0.3778, 0.625, 0.235], ["Si", 0.6223, 0.375, 0.235], ["Ge", 0.8778, 0.125, 0.235], ["Si", 0.6223, 0.875, 0.235], ["Ge", 0.8778, 0.625, 0.235], ["Si", 0.0027, 0.25, 0.188], ["Ge", 0.2472, 0.0, 0.188], ["Si", 0.0027, 0.75, 0.188], ["Ge", 0.2472, 0.5, 0.188], ["Si", 0.5027, 0.25, 0.188], ["Ge", 0.7472, 0.0, 0.188], ["Si", 0.5027, 0.75, 0.188], ["Ge", 0.7472, 0.5, 0.188], ["Si", 0.1223, 0.125, 0.141], ["Ge", 0.3778, 0.375, 0.141], ["Si", 0.1223, 0.625, 0.141], ["Ge", 0.3778, 0.875, 0.141], ["Si", 0.6223, 0.125, 0.141], ["Ge", 0.8778, 0.375, 0.141], ["Si", 0.6223, 0.625, 0.141], ["Ge", 0.8778, 0.875, 0.141], ["Si", 0.0019, 0.0029, 0.0919], ["Ge", 0.2527, 0.2468, 0.0944], ["Si", 0.9977, 0.503, 0.0933], ["Ge", 0.244, 0.7533, 0.0919], ["Si", 0.5016, 0.0037, 0.0926], ["Ge", 0.7451, 0.2528, 0.0886], ["Si", 0.503, 0.5012, 0.0934], ["Ge", 0.7471, 0.7477, 0.0946], ["Si", 0.1296, 0.3805, 0.0516], ["Ge", 0.3839, 0.1304, 0.0421], ["Si", 0.1162, 0.8748, 0.0422], ["Ge", 0.3858, 0.6353, 0.0483], ["Si", 0.6098, 0.3796, 0.0404], ["Ge", 0.8879, 0.1333, 0.0417], ["Si", 0.6233, 0.8745, 0.0492], ["Ge", 0.873, 0.6275, 0.044], ["Si", 0.0454, 0.2437, 0.0013], ["Ge", 0.2376, 0.0152, 0.9953], ["Si", 0.972, 0.7697, 0.9956], ["Ge", 0.2595, 0.5029, 0.0043], ["Si", 0.46, 0.2886, 0.9914], ["Ge", 0.7681, 0.9785, 0.0024], ["Si", 0.5072, 0.7547, 0.999], ["Ge", 0.7153, 0.5309, 0.9945], ["O", 0.7305, 0.5041, 0.5875], ["O", 0.8151, 0.7386, 0.6546], ["O", 0.7689, 0.2537, 0.9546], ["O", 0.2704, 0.9907, 0.9364], ["O", 0.4249, 0.9209, 0.8035], ["Zr", 0.08, 0.6495, 0.7346], ["O", 0.2421, 0.5578, 0.6901], ["Lu", 0.7225, 0.0731, 0.565], ["O", 0.2345, 0.0581, 0.5774], ["O", 0.7093, 0.2345, 0.6024], ["O", 0.345, 0.3755, 0.9849], ["O", 0.9819, 0.0644, 0.7829], ["Lu", 0.3207, 0.1024, 0.7951], ["Zr", 0.6094, 0.6124, 0.8989], ["O", 0.3672, 0.8003, 0.7181], ["O", 0.452, 0.5172, 0.9006], ["O", 0.1985, 0.9966, 0.748], ["Lu", 0.8614, 0.3422, 0.5639], ["O", 0.5648, 0.0141, 0.8761], ["O", 0.1183, 0.6159, 0.4946], ["O", 0.1381, 0.0653, 0.667], ["O", 0.2916, 0.7846, 0.6268], ["Zr", 0.8632, 0.4168, 0.7359], ["O", 0.0997, 0.571, 0.8633], ["O", 0.604, 0.6554, 0.9763], ["O", 0.6213, 0.551, 0.8338], ["O", 0.9406, 0.2638, 0.7114], ["O", 0.9002, 0.4484, 0.8724], ["O", 0.1319, 0.1416, 0.9744], ["O", 0.8817, 0.3044, 0.799], ["Zr", 0.9356, 0.8828, 0.659], ["Zr", 0.0799, 0.1464, 0.7287], ["Lu", 0.7169, 0.8999, 0.8865], ["O", 0.2015, 0.2915, 0.6892], ["Lu", 0.2915, 0.4096, 0.7455], ["O", 0.9235, 0.3757, 0.6302], ["O", 0.3043, 0.3043, 0.5097], ["Lu", 0.1165, 0.4431, 0.6439], ["O", 0.6735, 0.1306, 0.7765], ["O", 0.6521, 0.2113, 0.6862], ["Zr", 0.2462, 0.9021, 0.6889], ["O", 0.1784, 0.2401, 0.7774], ["Lu", 0.5826, 0.5713, 0.7402], ["O", 0.0037, 0.3371, 0.9628], ["Zr", 0.2748, 0.5765, 0.8881], ["O", 0.2432, 0.7957, 0.5312], ["Lu", 0.1444, 0.7118, 0.5862], ["O", 0.4362, 0.2418, 0.6264], ["O", 0.852, 0.5501, 0.7842], ["Zr", 0.2605, 0.1779, 0.636], ["Lu", 0.0691, 0.8944, 0.8008], ["O", 0.4059, 0.5773, 0.7694], ["Zr", 0.3815, 0.6313, 0.6489], ["O", 0.3347, 0.1754, 0.8669], ["Zr", 0.5599, 0.2592, 0.7491], ["O", 0.9535, 0.7724, 0.753], ["O", 0.9694, 0.5345, 0.6958], ["Zr", 0.8931, 0.2932, 0.9128], ["O", 0.0089, 0.7023, 0.9494], ["O", 0.115, 0.1156, 0.4904], ["O", 0.4464, 0.9364, 0.5101], ["O", 0.5633, 0.9911, 0.6011], ["Lu", 0.347, 0.3963, 0.5693], ["O", 0.057, 0.2382, 0.8791], ["O", 0.716, 0.7414, 0.5357], ["O", 0.5098, 0.7386, 0.59], ["Zr", 0.5296, 0.0811, 0.6635], ["Lu", 0.4162, 0.8955, 0.8924], ["O", 0.4857, 0.5007, 0.6084], ["Lu", 0.5968, 0.3705, 0.6442], ["O", 0.6226, 0.0887, 0.4891], ["O", 0.924, 0.0289, 0.6954], ["O", 0.6967, 0.9989, 0.9501], ["O", 0.9725, 0.7863, 0.8482], ["O", 0.4327, 0.8253, 0.9618], ["Lu", 0.5952, 0.944, 0.7682], ["O", 0.7874, 0.2211, 0.5168], ["O", 0.3625, 0.0084, 0.6502], ["Zr", 0.3636, 0.7473, 0.7867], ["O", 0.1864, 0.7487, 0.7774], ["Lu", 0.0835, 0.3911, 0.8299], ["O", 0.1842, 0.0031, 0.8444], ["O", 0.2551, 0.5509, 0.5986], ["O", 0.6444, 0.3036, 0.8604], ["O", 0.4746, 0.4876, 0.5207], ["O", 0.6231, 0.6011, 0.4811], ["Zr", 0.7484, 0.428, 0.83], ["Lu", 0.8062, 0.7388, 0.799], ["Zr", 0.1875, 0.1178, 0.8943], ["O", 0.8729, 0.8687, 0.9789], ["O", 0.8254, 0.129, 0.8776], ["O", 0.7973, 0.9716, 0.6215], ["O", 0.4911, 0.2519, 0.9398], ["Lu", 0.643, 0.1602, 0.9142], ["O", 0.5683, 0.7804, 0.8876], ["Lu", 0.8451, 0.175, 0.6556], ["O", 0.3295, 0.7323, 0.8579], ["Zr", 0.0596, 0.0371, 0.5643], ["O", 0.743, 0.5125, 0.9356], ["O", 0.1913, 0.3096, 0.5984], ["Zr", 0.5935, 0.6041, 0.5581], ["Zr", 0.8536, 0.5596, 0.639], ["O", 0.2705, 0.4223, 0.8512], ["O", 0.4853, 0.3978, 0.7077], ["O", 0.7775, 0.6982, 0.8744], ["Zr", 0.9522, 0.6454, 0.8893], ["O", 0.4551, 0.1088, 0.7304], ["O", 0.9523, 0.9686, 0.5118], ["Zr", 0.8299, 0.1211, 0.8101], ["O", 0.0362, 0.8834, 0.5992], ["O", 0.611, 0.9415, 0.6938], ["Lu", 0.6416, 0.8222, 0.6401], ["O", 0.1156, 0.488, 0.7669], ["O", 0.6298, 0.7492, 0.7667], ["Lu", 0.4416, 0.3393, 0.8663], ["O", 0.0969, 0.7903, 0.6817], ["O", 0.7389, 0.4717, 0.6861], ["O", 0.9403, 0.1536, 0.5868], ["O", 0.6833, 0.3953, 0.7643], ["O", 0.9585, 0.44, 0.5149], ["O", 0.4242, 0.2906, 0.7925], ["O", 0.0087, 0.5925, 0.608], ["Lu", 0.3832, 0.9122, 0.5769], ["O", 0.7618, 0.9315, 0.8143], ["O", 0.5469, 0.6605, 0.6755], ["O", 0.2233, 0.5678, 0.9522]]}, "structure_after_r2scan": {"lattice_angstrom": [[11.106, 0.0, 0.0], [0.0, 11.106, 0.0], [0.0, 0.0, 29.534]], "sites_fractional": [["Si", 0.0139, 0.0221, 0.466], ["Ge", 0.2304, 0.2312, 0.4677], ["Si", 0.0254, 0.5179, 0.4763], ["Ge", 0.2254, 0.742, 0.4731], ["Si", 0.5153, 0.0053, 0.4688], ["Ge", 0.7258, 0.2139, 0.4633], ["Si", 0.5122, 0.511, 0.4676], ["Ge", 0.7288, 0.7334, 0.477], ["Si", 0.1175, 0.3769, 0.425], ["Ge", 0.377, 0.1188, 0.4237], ["Si", 0.1165, 0.8755, 0.4228], ["Ge", 0.3716, 0.6265, 0.4256], ["Si", 0.6134, 0.3671, 0.4233], ["Ge", 0.8778, 0.1224, 0.4174], ["Si", 0.6208, 0.8683, 0.424], ["Ge", 0.8827, 0.6255, 0.4298], ["Si", 0.0024, 0.2545, 0.375], ["Ge", 0.2471, 0.9966, 0.376], ["Si", 0.9977, 0.7479, 0.3769], ["Ge", 0.2454, 0.4979, 0.3771], ["Si", 0.4961, 0.2454, 0.3753], ["Ge", 0.7444, 0.9922, 0.375], ["Si", 0.4993, 0.7472, 0.3766], ["Ge", 0.7485, 0.4996, 0.3794], ["Si", 0.1223, 0.125, 0.329], ["Ge", 0.3778, 0.375, 0.329], ["Si", 0.1223, 0.625, 0.329], ["Ge", 0.3778, 0.875, 0.329], ["Si", 0.6223, 0.125, 0.329], ["Ge", 0.8778, 0.375, 0.329], ["Si", 0.6223, 0.625, 0.329], ["Ge", 0.8778, 0.875, 0.329], ["Si", 0.0027, 0.0, 0.282], ["Ge", 0.2472, 0.25, 0.282], ["Si", 0.0027, 0.5, 0.282], ["Ge", 0.2472, 0.75, 0.282], ["Si", 0.5027, 0.0, 0.282], ["Ge", 0.7472, 0.25, 0.282], ["Si", 0.5027, 0.5, 0.282], ["Ge", 0.7472, 0.75, 0.282], ["Si", 0.1223, 0.375, 0.235], ["Ge", 0.3778, 0.125, 0.235], ["Si", 0.1223, 0.875, 0.235], ["Ge", 0.3778, 0.625, 0.235], ["Si", 0.6223, 0.375, 0.235], ["Ge", 0.8778, 0.125, 0.235], ["Si", 0.6223, 0.875, 0.235], ["Ge", 0.8778, 0.625, 0.235], ["Si", 0.0027, 0.25, 0.188], ["Ge", 0.2472, 0.0, 0.188], ["Si", 0.0027, 0.75, 0.188], ["Ge", 0.2472, 0.5, 0.188], ["Si", 0.5027, 0.25, 0.188], ["Ge", 0.7472, 0.0, 0.188], ["Si", 0.5027, 0.75, 0.188], ["Ge", 0.7472, 0.5, 0.188], ["Si", 0.1223, 0.125, 0.141], ["Ge", 0.3778, 0.375, 0.141], ["Si", 0.1223, 0.625, 0.141], ["Ge", 0.3778, 0.875, 0.141], ["Si", 0.6223, 0.125, 0.141], ["Ge", 0.8778, 0.375, 0.141], ["Si", 0.6223, 0.625, 0.141], ["Ge", 0.8778, 0.875, 0.141], ["Si", 0.0011, 0.0049, 0.0936], ["Ge", 0.2548, 0.2462, 0.0946], ["Si", 0.9987, 0.5015, 0.0941], ["Ge", 0.246, 0.7519, 0.0938], ["Si", 0.5036, 0.0017, 0.0934], ["Ge", 0.7467, 0.2522, 0.09], ["Si", 0.5023, 0.5018, 0.0937], ["Ge", 0.7475, 0.7463, 0.095], ["Si", 0.1314, 0.3815, 0.0521], ["Ge", 0.3887, 0.1282, 0.0428], ["Si", 0.1209, 0.8784, 0.0468], ["Ge", 0.3845, 0.6357, 0.0482], ["Si", 0.6144, 0.3789, 0.0421], ["Ge", 0.888, 0.1341, 0.0426], ["Si", 0.6244, 0.8736, 0.0493], ["Ge", 0.8762, 0.6259, 0.0452], ["Si", 0.0511, 0.2391, 0.0041], ["Ge", 0.2413, 0.0122, 0.9987], ["Si", 0.9792, 0.7749, 0.0026], ["Ge", 0.2623, 0.501, 0.0039], ["Si", 0.4657, 0.2881, 0.9942], ["Ge", 0.7711, 0.9777, 0.0045], ["Si", 0.5126, 0.7501, 0.9997], ["Ge", 0.7226, 0.5264, 0.9964], ["O", 0.7341, 0.5051, 0.5884], ["O", 0.8174, 0.7391, 0.654], ["O", 0.7831, 0.2438, 0.9536], ["O", 0.2772, 0.981, 0.9405], ["O", 0.4471, 0.9103, 0.7939], ["Zr", 0.0584, 0.6403, 0.7501], ["O", 0.2724, 0.5314, 0.6854], ["Lu", 0.7194, 0.0738, 0.5628], ["O", 0.238, 0.0587, 0.5772], ["O", 0.7157, 0.2338, 0.6015], ["O", 0.3478, 0.3702, 0.9893], ["O", 0.0014, 0.0566, 0.7827], ["Lu", 0.3435, 0.098, 0.7932], ["Zr", 0.6206, 0.6075, 0.9023], ["O", 0.3627, 0.7749, 0.7095], ["O", 0.4682, 0.5171, 0.8955], ["O", 0.2164, 0.9951, 0.7467], ["Lu", 0.8698, 0.3413, 0.5648], ["O", 0.5669, 0.0157, 0.877], ["O", 0.1199, 0.6235, 0.4964], ["O", 0.1371, 0.0581, 0.6662], ["O", 0.2768, 0.7854, 0.6247], ["Zr", 0.8697, 0.4079, 0.7337], ["O", 0.1058, 0.6011, 0.8637], ["O", 0.6097, 0.6488, 0.9794], ["O", 0.6852, 0.5682, 0.8398], ["O", 0.9532, 0.257, 0.7097], ["O", 0.9186, 0.4063, 0.8711], ["O", 0.1335, 0.1305, 0.9805], ["O", 0.8898, 0.2916, 0.795], ["Zr", 0.9389, 0.8807, 0.6553], ["Zr", 0.0947, 0.145, 0.7288], ["Lu", 0.7323, 0.913, 0.8871], ["O", 0.2115, 0.2778, 0.6921], ["Lu", 0.3072, 0.4059, 0.7434], ["O", 0.9269, 0.38, 0.6317], ["O", 0.3017, 0.2998, 0.5121], ["Lu", 0.1248, 0.4493, 0.6447], ["O", 0.6889, 0.1247, 0.7745], ["O", 0.6619, 0.207, 0.6855], ["Zr", 0.2389, 0.8897, 0.6875], ["O", 0.1883, 0.2339, 0.7801], ["Lu", 0.5931, 0.5655, 0.7323], ["O", 0.0203, 0.3262, 0.9624], ["Zr", 0.2823, 0.5779, 0.8849], ["O", 0.2515, 0.8037, 0.5276], ["Lu", 0.1453, 0.7052, 0.5778], ["O", 0.4412, 0.2365, 0.6273], ["O", 0.8839, 0.5417, 0.7811], ["Zr", 0.263, 0.1726, 0.6365], ["Lu", 0.1019, 0.8997, 0.8029], ["O", 0.4239, 0.5682, 0.7686], ["Zr", 0.383, 0.6379, 0.6474], ["O", 0.336, 0.1762, 0.8701], ["Zr", 0.5757, 0.2565, 0.7491], ["O", 0.9684, 0.7615, 0.787], ["O", 0.9791, 0.5347, 0.6979], ["Zr", 0.916, 0.266, 0.9129], ["O", 0.0388, 0.7103, 0.9593], ["O", 0.1157, 0.1155, 0.49], ["O", 0.4548, 0.9443, 0.5112], ["O", 0.5639, 0.9919, 0.5999], ["Lu", 0.3488, 0.3953, 0.5702], ["O", 0.0689, 0.2042, 0.8758], ["O", 0.7168, 0.7418, 0.5374], ["O", 0.5039, 0.7383, 0.5883], ["Zr", 0.5303, 0.0799, 0.6629], ["Lu", 0.4293, 0.8859, 0.8906], ["O", 0.4898, 0.4974, 0.6079], ["Lu", 0.6036, 0.3662, 0.6422], ["O", 0.6261, 0.094, 0.4876], ["O", 0.9171, 0.0197, 0.6945], ["O", 0.7003, 0.0012, 0.9523], ["O", 0.0484, 0.8888, 0.8747], ["O", 0.4428, 0.8121, 0.9592], ["Lu", 0.6155, 0.9365, 0.7631], ["O", 0.792, 0.2249, 0.5165], ["O", 0.3639, 0.004, 0.6522], ["Zr", 0.3789, 0.7402, 0.7814], ["O", 0.2002, 0.7415, 0.7761], ["Lu", 0.0929, 0.373, 0.829], ["O", 0.2508, 0.9772, 0.8417], ["O", 0.2574, 0.5539, 0.5955], ["O", 0.6445, 0.3082, 0.8604], ["O", 0.4745, 0.4862, 0.5204], ["O", 0.6227, 0.6034, 0.4826], ["Zr", 0.769, 0.411, 0.8316], ["Lu", 0.7897, 0.716, 0.8074], ["Zr", 0.1983, 0.0854, 0.8913], ["O", 0.8788, 0.8681, 0.9825], ["O", 0.8246, 0.1148, 0.8752], ["O", 0.8023, 0.9708, 0.6163], ["O", 0.4994, 0.2561, 0.9425], ["Lu", 0.6471, 0.1635, 0.9145], ["O", 0.594, 0.7785, 0.8872], ["Lu", 0.8517, 0.1692, 0.6548], ["O", 0.3527, 0.7263, 0.8538], ["Zr", 0.0636, 0.0369, 0.5632], ["O", 0.7452, 0.5077, 0.9377], ["O", 0.196, 0.3113, 0.6017], ["Zr", 0.5935, 0.6016, 0.5587], ["Zr", 0.8594, 0.5598, 0.6393], ["O", 0.2707, 0.42, 0.8536], ["O", 0.5008, 0.3904, 0.7076], ["O", 0.829, 0.7348, 0.8803], ["Zr", 0.0044, 0.7279, 0.8933], ["O", 0.4691, 0.1089, 0.7303], ["O", 0.9511, 0.9709, 0.5118], ["Zr", 0.8433, 0.1041, 0.8079], ["O", 0.0452, 0.8805, 0.5978], ["O", 0.617, 0.9366, 0.6898], ["Lu", 0.6477, 0.8236, 0.6348], ["O", 0.1348, 0.4827, 0.7697], ["O", 0.6353, 0.7375, 0.7645], ["Lu", 0.4429, 0.3333, 0.8663], ["O", 0.0768, 0.7928, 0.6941], ["O", 0.7431, 0.4711, 0.686], ["O", 0.9534, 0.1587, 0.5876], ["O", 0.6936, 0.3992, 0.766], ["O", 0.9638, 0.4486, 0.5173], ["O", 0.438, 0.2861, 0.793], ["O", 0.0155, 0.5975, 0.6104], ["Lu", 0.3822, 0.9126, 0.5759], ["O", 0.77, 0.9224, 0.8128], ["O", 0.5558, 0.6606, 0.6707], ["O", 0.244, 0.5635, 0.9497]]}, "definitions": "The barrier for holes is the channel's valence edge less the insulator's, and that for electrons is the insulator's conduction edge less the channel's. By our own rule, the glass's valence edge passes over one filled level for every 20 anions, which in oxides usually puts it 0.2 to 0.7 eV under the highest, and with nitrogen can put it further. Its conduction edge passes over up to as many empty levels that are spread over fewer than ten atoms.", "run_times": ["r²SCAN and HSE06 on the channel's crystal in our DFT code (8 atoms): 40 s on 16 vCPUs (AMD EPYC).", "melt, quench and vibrations of the glass with PET-MAD, 6 runs (99 atoms): 1,345 to 3,132 s each on 4 vCPUs (AMD EPYC, Intel Xeon).", "r²SCAN relaxation of the glass in our DFT code, 6 runs (99 atoms): 239 to 642 s each on 16 vCPUs (AMD EPYC, Intel Xeon).", "levels of the glass in our DFT code, once with HSE06 and twice with dielectric-dependent PBE0, 6 runs (99 atoms): 578 to 1,385 s each on 16 vCPUs (AMD EPYC, Intel Xeon).", "melt and quench of the insulator on the channel with PET-MAD, 10 runs (214 atoms): 534 to 3,500 s each on 16 vCPUs (AMD EPYC, Intel Xeon).", "r²SCAN relaxation of the stack in our DFT code, 10 runs (214 atoms): 183 to 597 s each on 16 vCPUs (AMD EPYC, Intel Xeon)."]}